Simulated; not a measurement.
{"formula": "Ti6Fe5Ge", "space_group": "Immm", "property": "relaxed structure and formation energy", "method": {"name": "r²SCAN", "program": "dft", "known_error": "On magnetic metals in our tests, it missed measured formation enthalpies by 0.08 eV per atom and volumes by 2% on average. Its competing phases and elements may have used any of our builds. Put on one zero, their energies agreed within 0.13 meV per atom in nine of ten, but about one magnetic run in fifty ended in another state."}, "notes": ["A learned potential took the relaxation's first steps, and DFT finished it. No distortion of lower symmetry was looked for, except any that an order of spins or orbitals brings, so the crystal may be unstable against one.", "The hull is built from a list of measured and predicted phases of these elements, in the same method. Most of those were relaxed by a learned potential and then loosely by DFT, which in a few left the potential's cell as it was.", "In our tests the cohesive energies of 22 transition metals missed by 0.4 eV per atom on average, and a compound carries its elements' errors in proportion.", "The states at the Fermi level are averaged over about 0.1 eV.", "A label such as Ti1 counts that element's sites, in the structure's order.", "The formation energy is relative to ω-Ti (lower in r²SCAN than its usual form), ferromagnetic bcc Fe and diamond Ge.", "Our list of phases has no other structure of this formula, so none was compared.", "r²SCAN puts the magnetic metals Cr, Fe and Co too low in energy beside many of their compounds, so one that has been made can seem unstable, most of all where that element is among its competing phases. In our tests, the formation energies of CoSb, Co₂P, Zr₂Co, HfCo₂, FeGe, FeSi and Cr₃Si lay about 0.1 to 0.2 eV per atom above measured ones, but those of Pt's alloys with Cr or Fe (CrPt₃, FePt, FePt₃ and Fe₃Pt) lay about as far below.", "r²SCAN can give a metal moments that are too large, or that the real one lacks, and can choose the wrong order."], "structure": {"cell": {"a": 4.278, "b": 6.091, "c": 12.826}, "sites": [["Ti", "4g", 0, 0.2377, 0], ["Ti", "8l", 0, 0.2545, 0.3294], ["Fe", "2b", 0, 0.5, 0.5], ["Fe", "4i", 0, 0, 0.1676], ["Fe", "4j", 0.5, 0, 0.3383], ["Ge", "2c", 0.5, 0.5, 0]], "relaxed_in": "r²SCAN", "before_relaxation": {"source": "a calculated one from the Alexandria database", "space_group": "Immm", "cell": {"a": 4.23, "b": 6.028, "c": 12.68}, "sites": [["Ti", "4g", 0, 0.2375, 0], ["Ti", "8l", 0, 0.2551, 0.3291], ["Fe", "2b", 0, 0.5, 0.5], ["Fe", "4i", 0, 0, 0.168], ["Fe", "4j", 0.5, 0, 0.3356], ["Ge", "2c", 0.5, 0.5, 0]]}}, "values": {"formation_energy_eV_per_atom": -0.294, "energy_above_hull_meV_per_atom": 48, "cohesive_energy_eV_per_atom": 4.9, "band_gap_eV": 0.0, "states_at_fermi_level_per_eV_per_atom": 0.46, "unenhanced_sommerfeld_coefficient_mJ_per_K2_per_mol_of_atoms": 1.08, "density_g_per_cm3": 6.35, "volume_Å3_per_atom": 13.93, "magnetic_order": "ferrimagnetic", "kind_of_order_is_decided_in_this_method": true, "net_moment_μB_per_formula_unit": 2.67, "dimensions_of_bonding": 3, "is_polar": false, "nearest_neighbours_Å": {"Ti–Fe": 2.58, "Ti–Ge": 2.67}, "neighbours": {"Ti1": "6 Fe (2 at 2.58, 2 at 2.59 and 2 at 2.62 Å), 2 Ge at 2.67 Å and 6 Ti (1 at 2.90, 4 at 3.06 and 1 at 3.19 Å)", "Ti2": "7 Fe at 2.59 to 2.65 Å, 1 Ge at 2.68 Å and 6 Ti at 2.95 to 3.10 Å", "Fe1": "8 Ti (4 at 2.58 and 4 at 2.65 Å), 4 Fe at 3.03 Å and 2 Ge at 3.05 Å", "Fe2": "8 Ti (4 at 2.59 and 4 at 2.61 Å) and 6 Fe (2 at 3.03, 2 at 3.05 and 2 at 3.06 Å)", "Fe3": "8 Ti (4 at 2.62 and 4 at 2.64 Å), 2 Ge at 2.98 Å and 4 Fe (2 at 3.05 and 2 at 3.06 Å)", "Ge": "8 Ti (4 at 2.67 and 4 at 2.68 Å) and 6 Fe (4 at 2.98 and 2 at 3.05 Å)"}, "lowest_mixture_of_other_formulas": [{"formula": "TiFe", "space_group": "Pm-3m", "share_of_atoms": 0.611, "formation_energy_eV_per_atom": -0.228, "structure_is_from": "the Materials Project"}, {"formula": "Ti5Ge3", "space_group": "P6_3/mcm", "share_of_atoms": 0.222, "formation_energy_eV_per_atom": -0.75, "structure_is_from": "the Materials Project"}, {"formula": "TiFe2", "space_group": "Fd-3m", "share_of_atoms": 0.167, "formation_energy_eV_per_atom": -0.218, "structure_is_by_analogy": true}], "energy_above_that_mixture_meV_per_atom": 48}, "notes_on_the_results": {"notes": ["The TiFe₂ in the mixture lies 7 meV per atom below a measured form, which is in space group P6_3/mmc (COD 1539904)."]}, "run_times": {"relaxation_and_ground_state": ["The learned potential PET-OMat, first guess at the structure, which DFT may not use (12 atoms): 13 s on 4 vCPUs (AMD EPYC).", "r²SCAN single point (12 atoms, 64 k-points, spin-polarised): 24 s on 4 vCPUs (AMD EPYC).", "r²SCAN single point (12 atoms, 243 k-points, spin-polarised, light settings): 17 s on 16 vCPUs (AMD EPYC).", "r²SCAN relaxation, 2 runs (spin-polarised, 6 steps): 40 s (12 atoms, 243 k-points) and 40 s (24 atoms, 120 k-points) on 16 vCPUs.", "r²SCAN single point, 31 runs (12 atoms, 243 k-points, light settings): from 8 s to 3.3 min (spin-polarised) on 4 vCPUs, summing to 36 min.", "r²SCAN single point, 59 runs (spin-polarised): from 7 s to 83 s (both of those: 12 atoms, 243 k-points, light settings) on 16 vCPUs, summing to 23 min.", "r²SCAN single point with band energies (12 atoms, 540 k-points, bands at 220 k-points, spin-polarised): 22 s on 16 vCPUs (AMD EPYC).", "Together these used 9.2 vCPU-hours."]}}